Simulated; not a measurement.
{"formula": "RhGa", "space_group": "P2_13", "property": "plasma frequency and Fermi velocity", "method": {"name": "r²SCAN", "program": "The DFT code and BoltzTraP2 26.3.1", "known_error": "In our tests on 28 metals, its plasma frequencies missed the measured ones by 13% in the median and were mostly too high, most of all in the magnets Fe and FeSn, at 1.7 and 2.6 times the measured."}, "notes": ["BoltzTraP2 interpolated the bands from 680 irreducible k-points. The sums over the Fermi surface are at 300 K, without spin–orbit coupling. The plasma frequency is Drude's, unscreened. All electrons are taken to have one mean free path λ, which isn't calculated. Correlations that make electrons heavier are left out."], "caution": "Some of these results are doubtful; see the notes after them.", "structure": {"cell": {"a": 4.823}, "sites": [["Rh", "4a", 0.3569, 0.3569, 0.3569], ["Ga", "4a", 0.6575, 0.6575, 0.6575]], "relaxed_in": "r²SCAN", "starting_structure": "a calculated one from the Alexandria database"}, "values": {"plasma_frequency_eV": 1.17, "rms_fermi_velocity_1e5_m_per_s": 2.05, "resistivity_times_mean_free_path_1e-16_ohm_m2": 81.5}, "ground_state": {"method": "r²SCAN", "program": "dft", "energy_above_hull_meV_per_atom": 67, "magnetic_order": "none"}, "notes_on_the_results": {"notes": ["On their own k-mesh, these sums have 0.18 states per eV and atom at the Fermi level.", "In this method it has few carriers, whose number rests on a slight overlap of the bands, so these figures are only rough.", "The remaining notes are on the crystal's structure and ground state.", "The crystal lies 67 meV per atom above another structure of this formula, a measured one (COD 1540930) in space group Pm-3m."]}, "run_times": {"this_property": ["r²SCAN single point with band energies, 2 runs (8 atoms, 432 k-points): 25 s (bands at 48 k-points) and 30 s (bands at 121 k-points) on 4 vCPUs (Intel Xeon).", "r²SCAN single point with band energies, 5 runs (8 atoms, 432 k-points): from 17 s (bands at 292 k-points) to 40 s (bands at 680 k-points) on 16 vCPUs (Intel Xeon), summing to 2.2 min.", "BoltzTraP2, band interpolation and Boltzmann transport, 4 runs (8 atoms): from 5 s (7 bands, 48 irreducible k-points) to 9 s (7 bands, 680 irreducible k-points) on 4 vCPUs (AMD EPYC), summing to 25 s.", "Together these used 41 vCPU-minutes."]}}